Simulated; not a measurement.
{"formula": "ScCo2", "space_group": "P6_3/mmc", "property": "optical response and colour of a metal", "method": {"name": "r²SCAN", "program": "dft", "known_error": "In our tests on 21 metals, its reflectance near 633 nm missed the measured one by 4 percentage points in the median, but by 19 to 28 in copper, TiN and AuAl₂, and in an earlier test by 38 in VN."}, "notes": ["The spectrum is that of independent particles, without local fields or spin–orbit coupling. The free electrons' damping isn't calculated, but taken as 0.1 eV. The transitions between bands are smeared by 0.1 eV, and their lifetimes, which would smooth peaks and dips, are left out.", "A reflectance is a flat surface's at normal incidence, and the colour is that of its mirror reflection in daylight. They and ε are means over polarisations. The film is free-standing and has that mean ε, and the sunlight is AM1.5G. The sphere is far smaller than the wavelength, and a value for a range is a mean over photon energy.", "These are the figures of the magnetic order that is given, and can change much with that order. The plasma energy and colour can be far off if the moments are false.", "The lowest plasmon is taken as the first energy at which ε₁ rises through zero with an ε₂ under 2, or under 5 if that zero is sharp. The strongest peak of energy loss can lie far higher. Over 8 eV ε₁ often grazes zero, so the plasmon can be many eV wide, and another zero could have counted. Its energy hasn't been tested against measurement.", "The remaining notes are on the crystal's structure and ground state.", "r²SCAN can give a metal moments that are too large, or that the real one lacks, and can choose the wrong order."], "structure": {"cell": {"a": 4.847, "c": 8.111}, "sites": [["Sc", "4f", "1/3", "2/3", 0.0634], ["Co", "2a", 0, 0, 0], ["Co", "6h", 0.8326, 0.6652, 0.25]], "relaxed_in": "r²SCAN", "starting_structure": "a calculated one from the Open Quantum Materials Database"}, "values": {"unscreened_plasma_energy_of_free_electrons_eV": 3.47, "least_unscreened_plasma_energy_over_polarisations_eV": 3.32, "polarisation_of_plasmon_and_onset": "along c", "lowest_plasmon_eV": 9.38, "interband_onset_eV": null, "reflectance_percent": {"450 nm": 58, "550 nm": 60, "633 nm": 61, "650 nm": 60}, "permittivity_at_633_nm": {"ε1": -3.4, "ε2": 27}, "interband_ε2": {"0.5 eV": 65, "0.75 eV": 59, "1 eV": 45, "1.25 eV": 36, "1.5 eV": 34, "2 eV": 27, "3 eV": 15, "5 eV": 8.5}, "plasmonic_quality_−ε1/ε2_at_633_nm": 0.12, "colour_CIELAB": {"L*": 82, "a*": 0, "b*": 2, "C*": 2}, "sunlight_absorbed_by_an_opaque_piece_percent": 38, "daylight_through_a_10_nm_film_percent": 18, "width_of_hyperbolic_range_eV": 0.0, "absorption_of_a_small_sphere_in_water_um2_per_um3": {"400 to 700 nm": 14, "700 to 1350 nm": 4.1}, "mean_interband_ε2_from_800_to_2500_nm": 47}, "ground_state": {"method": "r²SCAN", "program": "dft", "energy_above_hull_meV_per_atom": 0, "magnetic_order": "ferromagnetic"}, "notes_on_the_results": {"notes": ["The free electrons' plasma energy is 3.47 eV (3.3 across c and 3.8 along c). The plasmon is given for light polarised along c, where the crystal conducts best. With the transitions between bands, the lowest plasmon lies at 9.38 eV, where that polarisation's ε₁ rises through zero and ε₂, with the free electrons' part, is 2.0.", "For light polarised along c, the ε₂ of the transitions between bands is already over 1 at 0.3 eV, the lowest energy that is looked at, so no onset is given. A clear window, in which it stays under 1 just above the plasmon, is looked for only where the plasmon lies under 5 eV.", "At 633 nm, depending on the polarisation, it reflects 62% across c and 59% along c, a contrast of 3 points.", "The absorption of a small sphere of it in water has no strong, clear peak between 0.5 and 5 eV, but rises to 62 μm² per μm³ by 5 eV. The sphere's plasmon needs ε₁ near −3.5 and a small ε₂.", "From 1.17 eV to 1.43 eV, ε₁ is negative for one polarisation and positive for another, and that is the widest of several such stretches. But to count as hyperbolic it has to be larger in size than ε₂ in both, and no such range is 0.05 eV wide. Within that stretch it comes nearest at 1.28 eV, where ε is 2.9 + 38i across c and −7.1 + 33i along c."]}, "run_times": {"this_property": ["r²SCAN single point with independent-particle optics (12 atoms, 600 k-points, 209 bands, k·p interpolation between the k-points, spin-polarised): 2.8 min on 16 vCPUs (Intel Xeon)."]}}